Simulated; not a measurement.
{"formula": "Li3FeN2", "space_group": "Ibam", "property": "vacancy", "of": {"defect": "N vacancy", "charge": 0}, "method": {"name": "r²SCAN supercell, relaxed in a fixed cell", "program": "dft", "known_error": "In 25 pure metals the vacancy's energy was 0.3 eV from the measured one on average and up to 1.1 eV off, and five vacancies other than O's in compounds with a gap were 0.2 to 1.1 eV too low; no alloy or metallic compound was checked, and of magnetic compounds only two oxides, whose O vacancies were 0.3 and 0.9 eV too high."}, "notes": ["It is in an antiferromagnetic supercell of 120 atoms that repeats every 10.7 Å.", "In the compound the chemical potential of N is at most its element's, and wherever it is lower, the vacancy costs less by as much.", "Only the neutral defect was calculated, though in a crystal with a gap a charged one may cost less.", "The remaining notes are on the crystal's structure and ground state.", "r²SCAN can choose the wrong magnetic order, or give one to a crystal that really has none."], "caution": "The crystal's structure or ground state is in some doubt; see the notes after the results.", "values": {"formation_energy_with_its_atom_put_in_its_element_eV": 3.01, "the_same_with_no_atom_moved_eV": 3.41, "element_as": "N₂ molecules", "change_of_net_moment_muB": 1.0}, "structure": {"cell": {"a": 4.828, "b": 9.579, "c": 4.758}, "sites": [["Li", "4a", 0, 0, 0.25], ["Li", "8g", 0, 0.2409, 0.25], ["Fe", "4b", 0.5, 0, 0.25], ["N", "8j", 0.2253, 0.3851, 0]], "relaxed_in": "r²SCAN", "starting_structure": "a calculated one from the Materials Project"}, "ground_state": {"method": "r²SCAN", "program": "dft", "energy_above_hull_meV_per_atom": 0, "magnetic_order": "antiferromagnetic"}, "notes_on_the_results": {"notes": ["A magnetic order or a slight distortion makes its N atoms unlike, and this is the cheapest that was calculated.", "Relaxing moves the nearest atoms: 2 Fe by 0.25 Å outwards on average; 6 Li by between 0.02 Å inwards and 0.23 Å outwards.", "The crystal's gap in r²SCAN is 1.74 eV, and the vacancy leaves 1.0 electrons in it, about 1.3 eV above the valence band.", "A learned potential (PET-OMat) gave DFT its first guesses, and found no other low minimum by pushing the atoms around this vacancy. Also relaxed: another N from its first guess, 0.01 eV higher (its largest move is Fe's 0.31 Å and its highest filled level lies about 1.3 eV above the valence band); another N from the undistorted crystal, 0.03 eV higher (its largest move is Li's 0.20 Å and its highest filled level lies about 1.1 eV above the valence band); N from the undistorted crystal, 0.03 eV higher (its largest move is Li's 0.19 Å and its highest filled level lies about 1.1 eV above the valence band).", "The remaining notes are on the crystal's structure and ground state.", "The crystal's relaxation began in space group C2/m with 12 atoms in the primitive cell, and ended within 0.03 Å of the higher symmetry of space group Ibam.", "Without a U, the gap in r²SCAN of a compound with moments on an open d shell can be several times too narrow."]}, "run_times": {"this_property": ["The learned potential PET-OMat, relaxations of a supercell with a vacancy (119 atoms, 2 defect positions): 83 s on 16 vCPUs (Intel Xeon).", "r²SCAN relaxation in a fixed cell, 5 runs (8 k-points, spin-polarised): from 74 s (119 atoms, 5 steps) to 1.9 min (119 atoms, 6 steps) on 16 vCPUs (AMD EPYC), summing to 7.8 min.", "r²SCAN single point, 2 runs (24 atoms, spin-polarised): 29 s (90 k-points) and 57 s (40 k-points) on 4 vCPUs.", "r²SCAN single point, 6 runs (119 atoms, spin-polarised): from 49 s (8 k-points) to 4.2 min (18 k-points) on 16 vCPUs, summing to 12 min.", "Together these used 5.8 vCPU-hours.", "Its runs, timed or not, include those on the perfect crystal, but not any shared ones behind its element's energy."]}}